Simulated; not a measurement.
{"formula": "Hg3Nb2(SO4)F10", "space_group": "Fdd2", "property": "orbital make-up of the electronic states", "method": {"name": "r²SCAN+rVV10, with Löwdin's projections of the states", "program": "our DFT code", "known_error": "In our tests on 61 crystals, our DFT code and VASP agreed within 0.05 eV on a centre and 1 point on a share nine times in ten, but another choice of orbitals often changes a share by 10 to 60% of itself, and typically moves a centre by 0.1 eV, or by 0.3 for an early metal's d and 0.7 for a metal's p."}, "notes": ["Our DFT code projects the states on free atoms' orbitals, made orthogonal by Löwdin's method, and our own script averages over energy, so counts and shares are approximate.", "A shell's centre is the mean energy of the middle 80% of its filled states, over all its element's atoms, and its marks are the means around their 10% and 90% points. Its count includes its share of the bonds, so a formally empty shell has one too.", "What a shell has below the lowest energy that is counted, as in the 2s bands of N, O and F, is left out, so its count can be short.", "Energies are from the valence-band top, and states are counted down to −12 eV, or −17 for Hg 5d. A shell may have gaps between its marks, so its centre is a mean and needn't be a level. Weight in a distant band can pull a mark far out, and the centre too.", "The shares of the highest filled and the lowest empty state are means over any states that are degenerate with them. Those within 0.3 eV can differ, since a flatter band nearby can outweigh that state.", "These states are calculated without spin–orbit coupling, which would split Hg 5d.", "The remaining notes are on the crystal's structure and ground state.", "The gap of a halide in r²SCAN+rVV10 is typically 25 to 35% too narrow, by our tests."], "caution": "Some of these results are doubtful; see the notes after them.", "structure": {"cell": {"a": 15.738, "b": 17.986, "c": 8.795}, "sites": [["Hg", "8a", 0, 0, 0], ["Hg", "16b", 0.1141, 0.1005, 0.961], ["Nb", "16b", 0.0572, 0.3051, 0.73], ["S", "8a", 0, 0, 0.5861], ["O", "16b", 0.041, 0.4445, 0.182], ["O", "16b", 0.0628, 0.0366, 0.4827], ["F", "16b", 0.0442, 0.1998, 0.7339], ["F", "16b", 0.0613, 0.1847, 0.2284], ["F", "16b", 0.064, 0.3047, 0.9458], ["F", "16b", 0.0665, 0.3076, 0.5165], ["F", "16b", 0.0742, 0.409, 0.7352]], "relaxed_in": "r²SCAN+rVV10", "starting_structure": "a calculated one from the Materials Project"}, "values": {"filled_shells": {"Hg 5d": {"electrons_per_atom": 9.9, "centre_eV": -4.79, "lower_mark_eV": -6.1, "upper_mark_eV": -3.6}, "Nb 4d": {"electrons_per_atom": 2.2, "centre_eV": -5.81, "lower_mark_eV": -7.1, "upper_mark_eV": -4.7}, "S 3p": {"electrons_per_atom": 1.2, "centre_eV": -7.48, "lower_mark_eV": -8.5, "upper_mark_eV": -4.2}, "O 2p": {"electrons_per_atom": 4.9, "centre_eV": -4.19, "lower_mark_eV": -8.6, "upper_mark_eV": -1.7}, "F 2p": {"electrons_per_atom": 5.5, "centre_eV": -4.36, "lower_mark_eV": -6.0, "upper_mark_eV": -3.3}}, "shares_within_0.3_eV_of_the_valence_band_top_percent": {"O 2p": 7, "F 2p": 6, "Nb 4d": 1, "Hg 5d": 1, "the rest": 85}, "shares_within_0.3_eV_of_the_conduction_band_bottom_percent": {"Nb 4d": 67, "F 2p": 19, "O 2p": 3, "S 3p": 1, "the rest": 10}, "shares_of_the_highest_filled_state_percent": {"O 2p": 12, "F 2p": 6, "Nb 4d": 1, "the rest": 81}, "shares_of_the_lowest_empty_state_percent": {"Nb 4d": 51, "F 2p": 14, "Hg 5d": 1, "O 2p": 1, "S 3p": 1, "the rest": 33}}, "ground_state": {"method": "r²SCAN+rVV10", "program": "our DFT code", "energy_above_hull_meV_per_atom": 0, "magnetic_order": "none"}, "notes_on_the_results": {"notes": ["The rest of the states lies in shells that aren't named, such as most elements' outer s, or in no orbital, as between the atoms. At the valence-band top it is so large that the named shells are a poor description. Most metals' empty p shells aren't projected on, so their neighbours' counts and shares take in part of that weight."]}, "run_times": {"this_property": ["Our DFT code, r²SCAN+rVV10 single point with density of states (40 atoms, 4×4×4 k-mesh, 8×8×8 k-mesh for the density of states): 4.1 min on 16 vCPUs (AMD EPYC)."]}}